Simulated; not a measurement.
{"material": "amorphous SiO₂/largely crystalline HfO₂ with an oxide layer of 75% Ca and 25% Zr", "family": "dipole layers between amorphous silica and largely crystalline hafnia", "design": {"dopant": "Ca", "codopant": "Zr", "share": 25}, "added_cations_1e14_per_cm2": {"Ca": 5.44, "Zr": 1.81}, "method": "Learned potentials made this structure. NEP89 quenched the two films, and PET-MAD relaxed them, and then, with every mass set to 25 u, melted the middle of the stack at 5000 K, held it at 3200 K for 4.5 ps, cooled it to 1400 K in 9 ps and then to 100 K, and relaxed it. r²SCAN at 500 eV (PAW, Γ point, dipole correction) then relaxed it for up to 12 steps, towards 0.12 eV/Å. Atoms tagged 0 stayed where the potentials put them, and those tagged 2 moved as one body. The undoped stacks' and crystalline oxides' values were calculated beforehand in the DFT code, with the same PAW files. A threshold shift is the vacuum step of a blank, which is the same stack with a layer of HfO₂, less this stack's.", "check_against_measurements": "This method missed its check: for six elements, differences between mean shifts were 0.32 V off, where 0.25 was allowed and predicting no change gives 0.44. That supports a large change's direction, and not its size. The other quantities are unchecked. No measured shift was compared for Ca. No measured shift was compared for Zr.", "limits": "There is no silicon channel, gate metal or fixed charge, and the layer was put at the interface by hand. The potentials have no explicit long-range electrostatics. PET-MAD's energies favour large dipoles more than r²SCAN's do, so it probably exaggerates differences between layers. The slab's free faces can set its gap. The melt's height is fixed by an assumed volume for each oxide, which the added thickness mostly repeats.", "note": "This is one small glass. Its step scatters from glass to glass by 0.6 to 1.2 V, depending on the layer, so only the mean of many is a prediction. A state's shares are as the DFT code divides it among the atoms, and another division would give other shares.", "zero_of_the_shifts": "The blank only adds HfO₂ to HfO₂, which should shift nothing, yet its vacuum step lies 0.26 ± 0.05 V from that of the stack with no layer, for an unknown cause. So the zero of these shifts is unsure by about that much, and those from the blank were mostly more negative than the measured ones.", "threshold_shift_of_all_cells_V": {"mean": -0.646, "standard_error": 0.07, "cells": 127, "mean_from_the_stack_with_no_layer": -0.382}, "r2SCAN": {"vacuum_step_hafnia_less_silica_eV": 0.41, "slab_gap_eV": 3.473, "highest_filled_state_shares": {"O": 0.92, "Si": 0.0, "Hf": 0.04, "Zr": 0.0, "Ca": 0.03}, "lowest_empty_state_shares": {"O": 0.68, "Si": 0.3, "Hf": 0.0, "Zr": 0.0, "Ca": 0.03}, "threshold_shift_V": -2.055, "largest_force_left_eV_per_angstrom": 0.114, "dopants": {"Ca": {"effective_coordination_number": 4.39, "oxygen_bond_angstrom": 2.316, "share_of_its_oxygens_on_Si": 0.62, "share_of_its_oxygens_on_Hf": 0.35}, "Zr": {"effective_coordination_number": 4.64, "oxygen_bond_angstrom": 2.024, "share_of_its_oxygens_on_Si": 0.5, "share_of_its_oxygens_on_Hf": 0.38}}, "Si_O_Si_bridges": 42, "oxygens_on_one_Si": 12, "O_O_bonds": 0}, "structure_from_the_learned_potentials": {"cell_angstrom": [10.5, 10.5, 29.0], "elements": "O O O O O O Si Si Si O O O Si O Si Si Si Si O O O O O Si O O O Si O O Si O O O Si O O O Si O O Si O O O O O Si Si O Si O O O O O Si O O Si O Si O Si Si Si O O Si O O O O Hf Hf O Hf Hf O O Hf O O O Hf O O O O O O O Hf O Hf O O O O O Hf Hf O O O Hf Hf Hf O Hf O Hf O O O Hf O Hf O O O O O Hf O O O O O Hf O O Hf O Hf O O O Hf O O Hf Hf O O Zr Ca Ca O O Ca O O O Ca Zr O Ca O Ca O O", "tags": "110011000000110100011000011101011011011011000001000010111000010101010111122221121222212121222121212221222112111121121212212111122212111111112212111111111111111111", "positions_angstrom": [[0.556, 5.861, 12.39], [2.904, 5.724, 10.774], [2.245, 6.961, 6.079], [9.739, 0.756, 5.293], [0.715, 1.351, 11.133], [7.398, 9.787, 9.768], [4.377, 3.445, 6.861], [8.325, 4.834, 6.641], [2.793, 5.748, 7.008], [3.972, 4.904, 6.228], [1.731, 2.239, 8.931], [9.006, 8.667, 5.62], [5.442, 0.262, 12.36], [4.459, 9.616, 12.92], [6.05, 4.673, 8.869], [8.338, 0.751, 12.399], [5.438, 9.182, 6.697], [8.047, 7.608, 6.418], [8.058, 1.578, 7.064], [1.224, 3.925, 10.897], [4.148, 7.906, 10.78], [2.16, 9.079, 7.83], [0.265, 2.458, 6.869], [9.608, 6.411, 8.652], [4.755, 3.789, 8.421], [7.118, 3.925, 9.889], [3.627, 7.265, 13.528], [0.532, 10.255, 11.465], [3.973, 8.956, 6.022], [8.602, 5.785, 13.78], [6.451, 1.424, 6.941], [7.975, 1.819, 11.199], [6.408, 3.436, 14.753], [10.213, 9.863, 7.5], [9.804, 5.007, 13.046], [8.995, 4.104, 11.919], [1.187, 9.284, 5.422], [5.493, 5.989, 9.647], [5.374, 2.195, 14.721], [9.506, 5.06, 7.754], [9.161, 6.228, 10.146], [1.889, 5.068, 11.846], [5.422, 9.258, 8.34], [1.712, 4.614, 7.48], [3.032, 2.526, 6.747], [6.487, 8.022, 6.291], [5.645, 2.652, 6.229], [3.918, 6.583, 9.878], [9.346, 2.083, 6.203], [3.34, 6.514, 8.32], [2.411, 8.58, 6.294], [6.914, 4.845, 7.488], [8.85, 1.361, 13.77], [8.411, 7.38, 8.026], [9.667, 2.853, 9.662], [9.394, 10.192, 11.736], [0.752, 2.631, 10.186], [0.404, 7.352, 8.423], [8.251, 6.157, 5.704], [1.647, 2.975, 7.502], [6.047, 0.08, 6.138], [4.576, 7.96, 12.475], [5.942, 1.275, 8.474], [8.406, 3.338, 10.68], [10.173, 9.781, 5.879], [5.963, 10.389, 9.394], [8.738, 3.546, 5.72], [5.197, 0.322, 10.746], [0.667, 8.96, 8.444], [6.132, 7.604, 12.433], [1.47, 9.778, 12.581], [5.153, 1.64, 13.131], [0.601, 1.129, 18.623], [2.026, 4.409, 22.175], [9.023, 4.403, 22.181], [0.274, 0.268, 21.883], [0.279, 6.992, 23.276], [9.283, 0.083, 18.316], [5.541, 9.36, 20.081], [7.277, 5.518, 21.896], [7.271, 8.298, 19.533], [7.277, 0.269, 21.89], [5.528, 5.849, 23.707], [0.258, 2.989, 21.692], [3.775, 1.74, 23.276], [9.039, 9.449, 20.077], [2.024, 0.6, 23.693], [2.035, 6.69, 19.86], [5.523, 3.037, 23.66], [3.842, 4.026, 18.031], [2.034, 8.292, 23.639], [3.793, 8.242, 21.688], [0.27, 1.741, 23.275], [3.818, 9.107, 18.003], [3.784, 6.994, 23.276], [5.854, 0.912, 15.632], [9.03, 8.29, 23.653], [7.007, 10.38, 12.743], [2.03, 5.853, 23.699], [2.018, 3.039, 23.642], [5.53, 9.654, 22.172], [0.305, 7.839, 19.543], [9.026, 0.594, 23.701], [3.779, 0.269, 21.881], [5.534, 8.291, 23.651], [7.232, 3.145, 19.616], [3.956, 2.757, 19.552], [5.529, 4.404, 22.184], [2.04, 9.276, 19.948], [2.019, 5.261, 18.264], [1.152, 2.033, 15.342], [5.34, 5.425, 17.964], [5.521, 0.594, 23.699], [8.82, 3.974, 16.167], [0.061, 3.938, 14.03], [7.273, 1.74, 23.283], [9.072, 0.801, 16.438], [9.025, 9.654, 22.174], [0.408, 6.493, 17.969], [9.032, 5.847, 23.705], [3.783, 2.99, 21.695], [7.466, 9.531, 17.884], [3.781, 5.516, 21.891], [2.079, 10.213, 17.937], [0.217, 9.159, 18.021], [5.473, 4.26, 20.099], [5.768, 6.96, 19.219], [9.017, 3.038, 23.659], [7.271, 2.987, 21.698], [2.027, 9.658, 22.168], [8.734, 1.788, 19.297], [0.276, 5.515, 21.89], [3.806, 7.939, 19.554], [2.012, 3.82, 19.954], [0.123, 2.824, 19.554], [9.082, 4.226, 20.023], [2.187, 5.224, 16.134], [7.178, 4.47, 18.108], [7.404, 5.188, 15.305], [8.848, 6.939, 19.393], [0.273, 8.24, 21.69], [7.282, 6.994, 23.282], [9.15, 5.422, 17.935], [7.283, 8.239, 21.693], [5.783, 1.848, 19.282], [9.71, 2.393, 15.326], [9.029, 0.552, 9.314], [2.574, 0.273, 14.264], [2.674, 4.372, 13.046], [3.299, 1.241, 18.495], [7.388, 7.532, 10.677], [8.243, 6.496, 16.593], [0.289, 3.973, 17.967], [3.602, 6.569, 17.951], [7.554, 10.056, 15.402], [2.188, 3.749, 14.866], [5.623, 5.9, 16.078], [5.36, 0.196, 17.922], [2.289, 9.664, 16.059], [3.302, 7.339, 15.712], [3.825, 2.561, 15.086], [0.485, 9.612, 9.904]]}, "structure_after_r2SCAN": {"cell_angstrom": [10.5, 10.5, 29.0], "elements": "O O O O O O Si Si Si O O O Si O Si Si Si Si O O O O O Si O O O Si O O Si O O O Si O O O Si O O Si O O O O O Si Si O Si O O O O O Si O O Si O Si O Si Si Si O O Si O O O O Hf Hf O Hf Hf O O Hf O O O Hf O O O O O O O Hf O Hf O O O O O Hf Hf O O O Hf Hf Hf O Hf O Hf O O O Hf O Hf O O O O O Hf O O O O O Hf O O Hf O Hf O O O Hf O O Hf Hf O O Zr Ca Ca O O Ca O O O Ca Zr O Ca O Ca O O", "tags": "110011000000110100011000011101011011011011000001000010111000010101010111122221121222212121222121212221222112111121121212212111122212111111112212111111111111111111", "positions_angstrom": [[0.576, 5.837, 12.339], [2.925, 5.667, 10.722], [2.245, 6.961, 6.079], [9.739, 0.756, 5.293], [0.594, 1.343, 11.095], [7.388, 9.772, 9.77], [4.377, 3.445, 6.861], [8.325, 4.834, 6.641], [2.793, 5.748, 7.008], [3.972, 4.904, 6.228], [1.731, 2.239, 8.931], [9.006, 8.667, 5.62], [5.368, 0.191, 12.292], [4.421, 9.538, 12.886], [6.05, 4.673, 8.869], [8.278, 0.723, 12.309], [5.438, 9.182, 6.697], [8.047, 7.608, 6.418], [8.058, 1.578, 7.064], [1.183, 3.927, 10.83], [4.122, 7.896, 10.744], [2.16, 9.079, 7.83], [0.265, 2.458, 6.869], [9.608, 6.411, 8.652], [4.755, 3.789, 8.421], [7.104, 3.908, 9.866], [3.452, 7.18, 13.38], [0.474, 10.244, 11.444], [3.973, 8.956, 6.022], [8.559, 5.793, 13.559], [6.451, 1.424, 6.941], [7.932, 1.768, 11.085], [6.331, 3.346, 14.521], [10.213, 9.863, 7.5], [9.805, 4.974, 12.952], [9.04, 4.02, 11.833], [1.187, 9.284, 5.422], [5.5, 5.987, 9.635], [5.302, 2.115, 14.567], [9.506, 5.06, 7.754], [9.172, 6.235, 10.147], [1.902, 5.032, 11.797], [5.422, 9.258, 8.34], [1.712, 4.614, 7.48], [3.032, 2.526, 6.747], [6.487, 8.022, 6.291], [5.645, 2.652, 6.229], [3.93, 6.561, 9.864], [9.346, 2.083, 6.203], [3.34, 6.514, 8.32], [2.411, 8.58, 6.294], [6.914, 4.845, 7.488], [8.822, 1.388, 13.623], [8.411, 7.38, 8.026], [9.639, 2.827, 9.568], [9.336, 10.126, 11.692], [0.707, 2.623, 10.15], [0.404, 7.352, 8.423], [8.251, 6.157, 5.704], [1.647, 2.975, 7.502], [6.047, 0.08, 6.138], [4.491, 7.891, 12.44], [5.942, 1.275, 8.474], [8.395, 3.291, 10.612], [10.173, 9.781, 5.879], [5.96, 10.376, 9.38], [8.738, 3.546, 5.72], [5.119, 0.252, 10.69], [0.667, 8.96, 8.444], [6.043, 7.498, 12.48], [1.444, 9.764, 12.524], [5.042, 1.588, 12.981], [0.447, 0.93, 18.378], [1.865, 4.192, 21.865], [8.862, 4.186, 21.871], [0.113, 0.051, 21.573], [0.118, 6.776, 22.966], [9.136, -0.101, 18.061], [5.372, 9.161, 19.756], [7.116, 5.301, 21.586], [7.114, 8.094, 19.23], [7.116, 0.052, 21.58], [5.367, 5.632, 23.397], [0.097, 2.773, 21.382], [3.614, 1.523, 22.966], [8.882, 9.242, 19.775], [1.863, 0.383, 23.383], [1.86, 6.509, 19.584], [5.362, 2.82, 23.351], [3.656, 3.824, 17.716], [1.873, 8.076, 23.329], [3.632, 8.025, 21.378], [0.109, 1.524, 22.965], [3.646, 8.883, 17.664], [3.623, 6.778, 22.966], [5.779, 0.802, 15.422], [8.868, 8.073, 23.343], [6.952, 10.337, 12.648], [1.869, 5.636, 23.389], [1.856, 2.822, 23.332], [5.368, 9.438, 21.862], [0.124, 7.646, 19.258], [8.864, 0.378, 23.391], [3.617, 0.052, 21.571], [5.373, 8.074, 23.341], [7.065, 2.95, 19.31], [3.793, 2.571, 19.245], [5.368, 4.187, 21.874], [1.895, 9.084, 19.645], [1.853, 5.092, 18.018], [1.101, 1.934, 15.184], [5.171, 5.218, 17.677], [5.359, 0.378, 23.389], [8.66, 3.929, 15.882], [0.034, 3.9, 13.94], [7.112, 1.524, 22.973], [8.95, 0.693, 16.213], [8.864, 9.437, 21.864], [0.224, 6.284, 17.708], [8.871, 5.63, 23.395], [3.622, 2.773, 21.385], [7.325, 9.357, 17.585], [3.62, 5.3, 21.581], [1.91, 10.038, 17.687], [0.055, 8.964, 17.732], [5.302, 4.065, 19.78], [5.626, 6.764, 18.912], [8.855, 2.821, 23.349], [7.11, 2.771, 21.388], [1.866, 9.442, 21.858], [8.577, 1.598, 19.022], [0.114, 5.298, 21.58], [3.664, 7.751, 19.258], [1.839, 3.632, 19.651], [-0.044, 2.639, 19.256], [8.923, 4.041, 19.697], [2.017, 5.181, 15.915], [7.011, 4.266, 17.801], [7.252, 5.14, 15.026], [8.677, 6.743, 19.126], [0.112, 8.023, 21.38], [7.12, 6.778, 22.973], [8.975, 5.237, 17.656], [7.122, 8.022, 21.383], [5.616, 1.67, 18.959], [9.664, 2.328, 15.239], [9.024, 0.522, 9.299], [2.548, 0.286, 14.172], [2.693, 4.255, 12.935], [3.148, 1.045, 18.202], [7.52, 7.565, 10.914], [8.042, 6.395, 16.375], [0.12, 3.729, 17.613], [3.449, 6.361, 17.717], [7.461, 9.897, 15.234], [2.136, 3.66, 14.742], [5.462, 5.732, 15.81], [5.199, -0.014, 17.661], [2.078, 9.533, 15.798], [3.04, 7.328, 15.565], [3.765, 2.457, 14.974], [0.456, 9.607, 9.888]]}, "run_times": ["melt and quench of 2 cells with the learned potential PET-MAD, 64 runs (162 atoms): 1,955 to 5,903 s each on 4 vCPUs (AMD EPYC, Intel Xeon).", "r²SCAN relaxation, 127 runs (162 atoms): 81 to 926 s each on 16 vCPUs (AMD EPYC, Intel Xeon).", "HSE06 single point, 4 runs (162 atoms): 489 to 983 s each on 16 vCPUs (AMD EPYC, Intel Xeon)."]}